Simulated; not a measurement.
{"formula": "Pt2SeS", "space_group": "P-4m2", "property": "band gap", "method": {"name": "HSE06, without phonons or spin–orbit coupling, but for the values that name the coupling", "program": "dft", "known_error": "In our tests on nine compounds of Pd, Pt or Ir without moments, none an oxide, fluoride or chloride, HSE06 missed the measured gap by 0.3 eV on average, either way."}, "notes": ["The change that spin–orbit coupling makes to the gap is from HSE06 made self-consistent with it."], "values": {"band_gap_eV": 1.37, "gap_type": "indirect", "valence_top_at": "X", "conduction_bottom_at": "M", "least_direct_gap_eV": 1.47, "least_direct_gap_at": "M", "band_gap_with_spin_orbit_eV": 1.38, "gap_type_with_spin_orbit": "direct, or nearly so", "least_direct_gap_with_spin_orbit_eV": 1.38}, "structure": {"cell": {"a": 3.58, "c": 6.277}, "sites": [["Pt", "2g", 0, 0.5, 0.26], ["Se", "1a", 0, 0, 0], ["S", "1d", 0, 0, 0.5]], "relaxed_in": "r²SCAN", "starting_structure": "a calculated one, made by putting other elements into a structure from the Materials Project or the Crystallography Open Database and relaxing it with the learned potential PET-OMat"}, "ground_state": {"method": "r²SCAN", "program": "dft", "energy_above_hull_meV_per_atom": 23, "band_gap_eV": 0.53, "band_gap_with_spin_orbit_eV": 0.45, "magnetic_order": "none"}, "run_times": {"this_property": ["HSE06 single point with band energies, 2 runs (4 atoms): 6 s (75 k-points, bands at 2 k-points) and 28 s (216 k-points, bands at 5 k-points) on 16 vCPUs (AMD EPYC).", "HSE06+SOC single point with band energies (4 atoms, 75 k-points, bands at 2 k-points): 63 s on 16 vCPUs (AMD EPYC).", "Together these used 26 vCPU-minutes."]}}